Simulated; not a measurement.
{"formula": "Ag6ZrF12", "space_group": "R-3", "property": "relaxed structure and formation energy", "method": {"name": "r²SCAN", "program": "dft", "known_error": "On oxides and halides in our tests, it missed measured formation enthalpies by 0.07 eV per atom and volumes by 1% on average. Its competing phases and elements may have used any of our builds. Put on one zero, their energies agreed within 0.13 meV per atom in nine of ten, but about one magnetic run in fifty ended in another state."}, "notes": ["A learned potential took the relaxation's first steps, and DFT finished it. No distortion of lower symmetry was looked for, except any that an order of spins or orbitals brings, so the crystal may be unstable against one.", "The hull is built from a list of measured and predicted phases of these elements, in the same method. Most of those were relaxed by a learned potential and then loosely by DFT, which in a few left the potential's cell as it was.", "In our tests the cohesive energies of 22 transition metals missed by 0.4 eV per atom on average, and a compound carries its elements' errors in proportion.", "The states at the Fermi level are averaged over about 0.1 eV.", "A label such as F1 counts that element's sites, in the structure's order.", "The formation energy is relative to fcc Ag, ω-Zr (lower in r²SCAN than its usual form) and F₂ molecules.", "Our list of phases has no other structure of this formula, so none was compared.", "Without a U, r²SCAN can turn an insulating oxide or halide with moments into a metal.", "r²SCAN can give a metal moments that are too large, or that the real one lacks, and can choose the wrong order."], "values": {"formation_energy_eV_per_atom": -1.96, "energy_above_hull_meV_per_atom": 31, "cohesive_energy_eV_per_atom": 3.72, "band_gap_eV": 0.0, "states_at_fermi_level_per_eV_per_atom": 0.46, "unenhanced_sommerfeld_coefficient_mJ_per_K2_per_mol_of_atoms": 1.09, "density_g_per_cm3": 5.51, "volume_Å3_per_atom": 15.32, "magnetic_order": "ferromagnetic", "kind_of_order_is_decided_in_this_method": true, "net_moment_μB_per_formula_unit": 2.0, "dimensions_of_bonding": 3, "is_polar": false, "nearest_neighbours_Å": {"Zr–F": 2.02, "Ag–F": 2.2}, "neighbours": {"Ag": "7 F at 2.20 to 2.83 Å", "Zr": "6 F at 2.02 Å [ZrF₆ octahedron]", "F1": "4 Ag at 2.20 to 2.49 Å", "F2": "1 Zr at 2.02 Å and 3 Ag (1 at 2.42, 1 at 2.70 and 1 at 2.83 Å)"}, "shortest_distances_of_other_pairs_Å": {"Ag–Ag": 3.65, "Ag–Zr": 3.83}, "lowest_mixture_of_other_formulas": [{"formula": "Ag2ZrF6", "space_group": "C2/c", "share_of_atoms": 0.474, "formation_energy_eV_per_atom": -2.796, "structure_is_by_analogy": true}, {"formula": "Ag3F4", "space_group": "I-42d", "share_of_atoms": 0.368, "formation_energy_eV_per_atom": -1.241, "structure_is_by_analogy": true}, {"formula": "AgF2", "space_group": "Pbca", "share_of_atoms": 0.158, "formation_energy_eV_per_atom": -1.328, "structure_is_from": "the Materials Project"}], "energy_above_that_mixture_meV_per_atom": 31}, "structure": {"cell": {"a": 10.207, "c": 9.678}, "sites": [["Ag", "18f", 0.037, 0.246, 0.6445], ["Zr", "3a", 0, 0, 0], ["F", "18f", 0.0168, 0.2308, 0.3969], ["F", "18f", 0.0473, 0.182, 0.8832]], "relaxed_in": "r²SCAN", "before_relaxation": {"source": "a calculated one from the Alexandria database", "space_group": "R-3", "cell": {"a": 10.479, "c": 9.82}, "sites": [["Ag", "18f", 0.0343, 0.2448, 0.6444], ["Zr", "3a", 0, 0, 0], ["F", "18f", 0.0124, 0.2288, 0.3968], ["F", "18f", 0.0354, 0.1754, 0.8819]]}}, "notes_on_the_results": {"notes": ["Through its 7 F, Ag shares edges with 8 Ag and 1 Zr, and corners with 2 Ag and 1 Zr. Through its 6 F, Zr shares edges with 6 Ag, and corners with 6 Ag.", "Its Fermi level lies about 0.3 eV below a gap of about 1.7 eV, with 2 holes between them for every 19 atoms."]}, "run_times": {"relaxation_and_ground_state": ["The learned potential PET-MAD, first guess at the structure, which DFT may not use (19 atoms): 14 s on 4 vCPUs (Intel Xeon).", "r²SCAN single point, 2 runs (19 atoms): 11 s (100 k-points, light settings) and 18 s (54 k-points, spin-polarised) on 4 vCPUs (AMD EPYC).", "r²SCAN single point, 11 runs (spin-polarised): from 7 s (19 atoms, 100 k-points, light settings) to 36 s (38 atoms, 162 k-points) on 16 vCPUs (AMD EPYC), summing to 3.4 min.", "r²SCAN relaxation (19 atoms, 162 k-points, spin-polarised, 6 steps): 26 s on 16 vCPUs (AMD EPYC).", "r²SCAN single point (19 atoms, 100 k-points, spin-polarised, light settings): 41 s on 16 vCPUs (AMD EPYC).", "r²SCAN single point with band energies, 2 runs (19 atoms, 324 k-points, spin-polarised): 23 s (bands at 3 k-points) and 47 s (bands at 138 k-points) on 16 vCPUs (AMD EPYC).", "Together these used 94 vCPU-minutes."]}}